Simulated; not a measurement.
{"formula": "RbLaF4", "space_group": "Pnma", "property": "refractive index and optical absorption", "method": {"name": "r²SCAN by independent particles, moved to HSE06's gap, without excitons, local fields, phonons or spin–orbit coupling", "program": "dft", "known_error": "In our tests on 54 crystals with direct gaps over 1.2 eV, it missed the refractive index measured below the gap by 3% on average, while Abbe numbers were about a quarter too high, and absorption near the edge was often only half the measured."}, "notes": ["r²SCAN misplaces the f levels of La, so the transitions from or to them are unreliable.", "The onsets rest on HSE06's gap, which is too narrow in such halides, and leave out excitons, which lower a real edge and so take back part of that error. In our tests on five, that gap lay from 1.5 eV under the measured edge of absorption to 0.3 above it.", "Coordinates of k are in the reciprocal axes of the conventional cell.", "The remaining notes are on the crystal's structure and ground state.", "The gap of a halide in r²SCAN is typically 25 to 35% too narrow, by our tests."], "values": {"refractive_index_at_long_wavelengths": 1.52, "electronic_permittivity": 2.3, "refractive_index_at_589_nm": 1.52, "refractive_index_at_589_nm_by_polarisation": {"along a": 1.52, "along b": 1.53, "along c": 1.52}, "birefringence_at_long_wavelengths": 0.009, "birefringence_at_589_nm": 0.009, "abbe_number": 100, "onset_of_direct_absorption_at_1_per_μm_eV": 9.22, "onset_above_band_gap_eV": 0.1, "onset_of_direct_absorption_at_10_per_μm_eV": 9.43, "direct_absorption_at_589_nm_per_μm": 0, "efficiency_of_an_ideal_solar_cell_0.5_μm_thick_by_direct_absorption_percent": 0.0}, "structure": {"cell": {"a": 6.466, "b": 3.858, "c": 16.136}, "sites": [["Rb", "4c", 0.2237, 0.25, 0.2009], ["La", "4c", 0.2519, 0.25, 0.9413], ["F", "4c", 0.0957, 0.25, 0.8108], ["F", "4c", 0.1085, 0.25, 0.3692], ["F", "4c", 0.1344, 0.25, 0.5375], ["F", "4c", 0.4997, 0.25, 0.4436]], "relaxed_in": "r²SCAN", "starting_structure": "a measured one from the Crystallography Open Database"}, "ground_state": {"method": "r²SCAN", "program": "dft", "energy_above_hull_meV_per_atom": 0, "magnetic_order": "none"}, "notes_on_the_results": {"notes": ["Every transition is moved up by 2.08 eV, which makes the least direct gap 9.21 eV, as in HSE06. The band gap in HSE06 is 9.12 eV, and without phonons nothing is absorbed between the two.", "The transition across r²SCAN's least direct gap, at a point near k = (0.37, 0.45, 0.08), is weak: its Kane energy 2|p|²/m is 0.03 eV, as a mean over polarisations (0.01 along a, 0.01 along b and 0.06 along c). Several states lie at each end, and the Kane energy is summed over those at one end. The first transition at that point whose mean Kane energy is 1 eV or more lies 2.43 eV higher.", "Some polarisation reaches 1 per μm at 9.21 eV, and at 9.32 eV all of them do, a spread of 0.11 eV. By axis, it is first reached at 9.32 eV along a, 9.25 eV along b and 9.21 eV along c.", "Up to 16 eV, the mean ε₂, smoothed, has peaks of 0.94 at 9.7 eV and 4.1 at 12.9 eV."]}, "run_times": {"this_property": ["HSE06 single point with band energies (24 atoms, 18 k-points, bands at 10 k-points): 27 s on 16 vCPUs (AMD EPYC).", "r²SCAN single point with independent-particle optics, 2 runs (24 atoms, 48 k-points): 38 s (1 k-point for the optics, 108 empty bands) and 12 min (142 empty bands) on 4 vCPUs (AMD EPYC).", "Together these used 56 vCPU-minutes."]}}